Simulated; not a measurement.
{"formula": "Na2LiAsSe4", "space_group": "I-4", "property": "spin–orbit splittings at the band edges", "method": {"name": "r²SCAN with spin–orbit coupling", "program": "dft", "known_error": "In our tests on 11 semiconductors with no atom heavier than tellurium, r²SCAN's split-off energies were typically 5% under the measured ones (in Carrier and Wei, arXiv:cond-mat/0403409), while its gaps are usually too narrow, and its spin splittings have had only one test against measurement (Sakano et al., arXiv:1205.3005)."}, "notes": ["The bands, and so the gap, were made self-consistent with spin–orbit coupling, with no atom moved.", "Coordinates of k are in the reciprocal axes of the conventional cell.", "The remaining notes are on the crystal's structure and ground state.", "The gap in r²SCAN+rVV10 is typically 20 to 30% too narrow, by our tests."], "values": {"r²SCAN_gap_without_the_coupling_eV": 1.21, "r²SCAN_gap_with_the_coupling_eV": 1.17, "valence_top_at": "zone-boundary point k = (0, 0, 1)", "conduction_bottom_at": "zone-boundary point k = (0, 0, 1)", "valence_split_off_energy_eV": 0.22, "valence_spin_splitting_meV": 0, "valence_spin_splitting_coefficient_α_eV_Å": 0.07, "conduction_spin_splitting_meV": 0, "conduction_spin_splitting_coefficient_α_eV_Å": "under 0.05"}, "structure": {"cell": {"a": 7.178, "c": 7.801}, "sites": [["Na", "2a", 0, 0, 0], ["Na", "2c", 0, 0.5, 0.25], ["Li", "2b", 0, 0, 0.5], ["As", "2d", 0, 0.5, 0.75], ["Se", "8g", 0.1715, 0.2925, 0.5838]], "relaxed_in": "r²SCAN+rVV10", "starting_structure": "a calculated one from the Alexandria database"}, "ground_state": {"method": "r²SCAN+rVV10", "program": "dft", "energy_above_hull_meV_per_atom": 27, "magnetic_order": "none"}, "notes_on_the_results": {"notes": ["Without the coupling, the valence edge at the zone-boundary point k = (0, 0, 1) has three levels within 190 meV. With it, the second pair of levels there lies 72 meV lower than the first, and the third 318 meV lower. That fits one threefold level which the crystal field has split, with a split-off energy of 218 meV, though the levels' orbitals weren't examined.", "Without the coupling, the conduction edge isn't a threefold level that lies clear of the other bands, so it gets no split-off energy.", "Spins at the valence edge: the band's two branches lie within 1 meV of each other. Near the zone-boundary point k = (0, 0, 1) they part by 2αk, with a linear coefficient α of 0.07 eV Å across [0 0 1] and next to nothing along it. The two branches carry next to no spin.", "Spins at the conduction edge: the band's two branches lie within 1 meV of each other. Near the zone-boundary point k = (0, 0, 1) they have no splitting that is linear in k, or one with a coefficient under 0.05 eV Å. The fit gives about 0.016, which is too small to be resolved here."]}, "run_times": {"this_property": ["r²SCAN single point, 2 runs (8 atoms): 12 s (4×4×4 k-mesh) and 20 s (192 k-points) on 4 vCPUs (Intel Xeon).", "r²SCAN single point with band energies, 2 runs (8 atoms, 4×4×4 k-mesh): 15 s (bands at 3 k-points) and 17 s (bands at 42 k-points) on 4 vCPUs (Intel Xeon).", "r²SCAN+SOC single point with band energies (8 atoms, 4×4×4 k-mesh, with a search for the band edges over many further k-points): 28 s on 16 vCPUs (Intel Xeon).", "Together these used 12 vCPU-minutes."]}}